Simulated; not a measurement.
{"formula": "Hf2WAu", "space_group": "P4/mmm", "property": "Mössbauer parameters", "of": {"nucleus": "197Au"}, "method": {"name": "r²SCAN", "program": "dft", "known_error": "Those of linear gold(I) were 11 to 38% too small, and those of square-planar gold(III) up to 1.9 mm/s off, most of all where the measured one is near zero."}, "notes": ["Spin–orbit coupling is left out, which can move the gradients at and beside Hf, W and Au. In our tests it moved some heavy elements' by next to nothing, and Bi's in Bi₂Se₃ by over half.", "The line was fitted to shifts from −1.47 to +2.45 mm/s, so one outside that range may be further off."], "structure": {"cell": {"a": 3.373, "c": 6.615}, "sites": [["Hf", "2g", 0, 0, 0.2361], ["W", "1c", 0.5, 0.5, 0], ["Au", "1d", 0.5, 0.5, 0.5]], "relaxed_in": "r²SCAN", "starting_structure": "a calculated one from the Alexandria database"}, "values": {"sites": {"Au": {"isomer_shift_mm_per_s": null, "quadrupole_splitting_mm_per_s": -2.39, "Vzz_1e21_V_per_m2": -22.5, "asymmetry": 0, "Vzz_axis": "along c (towards a neighbouring W)"}}}, "ground_state": {"method": "r²SCAN", "program": "dft", "energy_above_hull_meV_per_atom": 103, "magnetic_order": "none"}, "notes_on_the_results": {"notes": ["The parameters are for atoms at rest. Velocities are for the γ ray of 77.3 keV. The splitting has the sign of eQVzz, for the ground level's tabulated quadrupole moment Q of +547 mb (Stone, IAEA, INDC(NDS)-0833, 2021).", "At Au the isomer shift comes out as +5.34 mm/s.", "By Löwdin's projections in the DFT code, Au's d orbitals hold 9.51 electrons, and dxy + dx²−y² − (dxz + dyz)/2 − dz² is +0.03, with z along the axis of Vzz. These counts move charge from anions to cations, so they compare only between sites with like neighbours, and to about 0.03 electron. A positive imbalance makes Vzz more positive, but uneven p orbitals, which aren't counted, often outweigh it.", "The isomer shift is against a source in Pt, from the density at the nucleus by a straight line that is fitted to the measured shifts of 12 sites. It misses those by nearly a fifth of their range, so the shift isn't given as a value."]}, "run_times": {"this_property": ["r²SCAN single point with electric field gradients (4 atoms, 13,750 k-points): 95 s on 4 vCPUs (Intel Xeon).", "r²SCAN single point with electric field gradients on a coarser k-mesh as a check (4 atoms, 5,202 k-points): 2.5 min on 4 vCPUs (Intel Xeon).", "r²SCAN single point (4 atoms, 2,744 k-points): 33 s on 4 vCPUs (Intel Xeon).", "Together these used 18 vCPU-minutes."]}}